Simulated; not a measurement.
{"formula": "CaSe2O6", "space_group": "P2_1/c", "property": "Bader charges", "method": {"name": "r²SCAN, with Bader's analysis of the density", "program": "our DFT code", "known_error": "In our tests on over 100 crystals, our DFT code's and VASP's mean charges of an element differed by 0.01 e in the median, and by about 0.3 e at most, in perchlorates, where our DFT code's match a calculation with all the electrons."}, "notes": ["Sites are numbered by element in the order of the structure's list, and are given only where an element's atoms differ by 0.05 e or more.", "A Bader charge is not an oxidation state: in a salt it's usually smaller, and in an alloy it also counts how the atoms share the space.", "Our own script averages the atoms' charges, and gives any maximum of the density on a bond between two like atoms of a non-metal or metalloid to those atoms.", "The remaining notes are on the crystal's structure and ground state.", "The gap in r²SCAN is typically 20 to 30% too narrow, by our tests."], "structure": {"cell": {"a": 6.961, "b": 12.671, "c": 8.421, "beta": 125.73}, "sites": [["Ca", "4e", 0.1111, 0.0878, 0.2166], ["Se", "4e", 0.2293, 0.1403, 0.859], ["Se", "4e", 0.3937, 0.6684, 0.7613], ["O", "4e", 0.0359, 0.2296, 0.7126], ["O", "4e", 0.1515, 0.0226, 0.7669], ["O", "4e", 0.1879, 0.5765, 0.6288], ["O", "4e", 0.3035, 0.1511, 0.0812], ["O", "4e", 0.3966, 0.1049, 0.5437], ["O", "4e", 0.4979, 0.1728, 0.9025]], "relaxed_in": "r²SCAN", "starting_structure": "a calculated one from the Alexandria database"}, "values": {"mean_charges_e": {"Ca": 1.68, "Se": 2.54, "O": -1.13}, "charges_of_unlike_sites_e": {"Se1": 2.96, "Se2": 2.12, "O1": -1.13, "O2": -1.1, "O3": -1.2, "O4": -1.12, "O5": -1.15, "O6": -1.06}, "mean_basin_volumes_Å3": {"Ca": 12.6, "Se": 12.1, "O": 17.4}}, "ground_state": {"method": "r²SCAN", "program": "our DFT code", "energy_above_hull_meV_per_atom": 51, "magnetic_order": "none"}, "notes_on_the_results": {"notes": ["The basins leave out 7% of the cell, where the density is under 0.001 electrons per bohr³."]}, "run_times": {"this_property": ["Our DFT code, r²SCAN single point with Bader charges (36 atoms, 90 k-points): 15 s on 16 vCPUs (AMD EPYC)."]}}